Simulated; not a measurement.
{"formula": "SrZr6O2F22", "space_group": "P6_3mc", "property": "point defect", "of": {"defect": "interstitial H"}, "method": {"name": "r²SCAN supercell at one k-point, searched from several starting structures in PBEsol, corrected for its size, and set against HSE06's band edges", "program": "VASP 6.6.1, with our DFT code for the band edges and the permittivity, and pydefect 0.10.1 for the correction", "known_error": "Hydrogen's levels were 0.07 eV from measured ones on average in eight semiconductors, though in wide gaps it came out deep where a shallow state is also seen; formation energies were 0.5 eV off for Schottky and Frenkel pairs, nearly all in halides, and a like calculation of neutral oxygen vacancies was 0.8 eV off."}, "notes": ["Charges from +1 to −1 were calculated, in a supercell of 186 atoms whose images lie 13.0 Å apart. There, at one mean-value k-point, away from Γ, VASP relaxed twelve defect structures with PBEsol, and then, with r²SCAN, the best at each charge that the defect held. A relaxation stops, often at its first step in the second functional, once it is predicted to gain under 4 meV more in the first or 8 meV in the second, and that gain is counted. One that runs out of steps may have up to 50 meV left. The size correction (after Kumagai and Oba) uses a static permittivity of 11 to 32 by axis.", "Only its likeliest places were calculated, so a lower one may have been missed. Only the nearest neighbours are listed, so longer bonds may be left out. HSE06 often makes so wide a gap too narrow, by a few tenths of an eV or, in the widest, by over 2 eV, so levels may lie further from one edge or both than is given, and one just inside the true gap may be missed. The edges' error also passes into the formation energies of charged states, and of those with a shallow or localised carrier.", "The remaining notes are on the crystal's structure and ground state.", "The gap of a halide in r²SCAN is typically 25 to 35% too narrow, by our tests."], "caution": "Some of these results are doubtful; see the notes after them.", "structure": {"cell": {"a": 7.51, "c": 15.03}, "sites": [["Sr", "2b", "1/3", "2/3", 0.0069], ["Zr", "6c", 0.1731, 0.8269, 0.3751], ["Zr", "6c", 0.1791, 0.8209, 0.652], ["O", "2b", "1/3", "2/3", 0.3535], ["O", "2b", "1/3", "2/3", 0.6772], ["F", "2a", 0, 0, 0.3074], ["F", "6c", 0.1135, 0.8865, 0.118], ["F", "6c", 0.1244, 0.8756, 0.9275], ["F", "6c", 0.1971, 0.8029, 0.5148], ["F", "6c", 0.4918, 0.5082, 0.1143], ["F", "6c", 0.493, 0.507, 0.9114], ["F", "12d", 0.0019, 0.331, 0.7635]], "relaxed_in": "r²SCAN", "starting_structure": "a guess, made by putting other elements into another crystal's structure, and relaxing or resizing it with learned potentials"}, "values": {"host_band_gap_eV": 6.78, "stable_charges": [1, -1], "transition_levels": [{"charges": "+1/-1", "above_valence_band_eV": 5.31, "below_conduction_band_eV": 1.46}], "formation_energy_with_fermi_level_at_valence_band_top_eV": {"+1": -3.69, "-1": 6.94}, "formation_energy_with_fermi_level_in_mid_gap_eV": -0.3, "growth_for_these_energies": {"favours_the_defect": "most", "chemical_potentials_from_elements_at_0_K_eV": {"H": -0.71}, "in_equilibrium_with": ["H₂ gas at 1000 K and 1 bar"]}}, "ground_state": {"method": "r²SCAN", "program": "our DFT code", "energy_above_hull_meV_per_atom": 0, "magnetic_order": "none"}, "notes_on_the_results": {"notes": ["The perfect crystal gains by a distortion that a defect or a carrier set off in another calculation, so it is probably unstable at 0 K, and these numbers are for the undistorted form.", "Aligned by the mean electrostatic potential, HSE06's valence-band top lies 0.80 eV below r²SCAN's, and its conduction-band bottom 0.49 eV above r²SCAN's, whose gap is 5.48 eV with the supercell's settings. Unless it is said below, a deep level stays put while those edges move, so its depth changes by that edge's shift.", "The level (+1/−1) takes more than one electron at once (negative U), and there the charge 0 lies 0.17 eV higher with its electron self-trapped (and its self-interaction taken out).", "At a charge of +1, it has 1 O at 0.98 Å. At a charge of −1, it has 2 Zr at 2.10 Å and 6 F at 2.11 to 2.48 Å.", "The following capture's numbers are only for information, and aren't settled, since one of its two states is never stable. At a charge of 0 the defect can capture a hole from the valence-band top, which frees 5.49 eV. The atoms then move, by 3.9 amu^½ Å in mass-weighted distance, and give 1.47 eV to phonons, so the emission peaks at 4.02 eV. Of that relaxation, 0.44 eV is the correction for the cell's size, mostly for the ions' polarisation beyond it. The motion and its forces are only those within the cell. By the forces that set off that motion, the phonons' mean energy is 61 meV, and so the Huang–Rhys factor is 24. That makes the band 0.70 eV wide at half its height in the cold, and 0.77 eV at 300 K. The two states' parabolas cross 2.7 eV up, which is the classical barrier to capture without light. Any error in HSE06's gap passes into these energies. This capture is at the level (+1/0), 5.49 eV above the valence-band top and 1.29 eV below the conduction-band bottom. That isn't among the levels above, since the state at a charge of 0 misses being stable by 0.17 eV where it comes nearest. In that state the electron traps itself. 87% of its orbital is on one Zr. The Zr's 8 bonds to F, of 2.09 to 2.22 Å, change by between −0.01 and +0.63 Å, and its bond to O, of 2.30 Å, shortens by 0.05 Å. The Zr moves 0.26 Å relative to those neighbours.", "With the Fermi level at the valence-band top, the formation energy is 1.80 eV at a charge of 0. By these runs that charge is never stable.", "H₂ is taken as no richer than at 1000 K and 1 bar, and all else is at 0 K. Steam and hydrogen's other gaseous compounds are counted only as solids at 0 K, so in a crystal that hydrogen reduces easily the true formation energy is higher. With the Fermi level less than 3.69 eV above the valence-band top its energy is below zero, so it would form until it had pushed the Fermi level back."]}, "run_times": {"this_property": ["Our DFT code, r²SCAN single point (62 atoms, 18 k-points): 38 s on 4 vCPUs (AMD EPYC).", "Our DFT code, HSE06 single point with band energies (62 atoms, 18 k-points, bands at 1 k-point): 3.6 min on 32 vCPUs (AMD EPYC).", "Our DFT code, r²SCAN single point with band energies (62 atoms, 32 k-points, bands at 4 k-points): 21 s on 16 vCPUs (AMD EPYC).", "Our DFT code, r²SCAN DFPT Γ-point phonons, permittivity and Born charges with their ground state (62 atoms, 18 k-points, further k-points of its own for the field's response): 4.3 min on 16 vCPUs (AMD EPYC).", "pydefect, finite-size charge corrections, 18 runs: 2 to 4 s each on 4 vCPUs, summing to 50 s.", "Its runs, timed or not, include those on the perfect crystal, and any on an element, but not those behind its hull of competing phases."]}}